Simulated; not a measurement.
{"formula": "Zr6Ru7Ga16", "space_group": "Fm-3m", "property": "relaxed structure and formation energy", "method": {"name": "r²SCAN", "program": "dft", "known_error": "On alloys and other crystals with few anions or none in our tests, it missed measured formation enthalpies by 0.05 eV per atom and volumes by 1.5% on average. Its competing phases and elements may have used one too. Put on one zero, their energies agreed within 0.13 meV per atom in nine of ten, but about one magnetic run in fifty ended in another state."}, "notes": ["A learned potential took the relaxation's first steps, and DFT finished it. No distortion of lower symmetry was looked for, except any that an order of spins or orbitals brings, so the crystal may be unstable against one.", "The hull is built from a list of measured and predicted phases of these elements, in the same method. Most of those were relaxed by a learned potential and then loosely by DFT, which in a few left the potential's cell as it was.", "In our tests the cohesive energies of 22 transition metals missed by 0.4 eV per atom on average, and a compound carries its elements' errors in proportion.", "The states at the Fermi level are averaged over about 0.1 eV.", "A label such as Ru1 counts that element's sites, in the structure's order.", "The formation energy is relative to ω-Zr (lower in r²SCAN than its usual form), hcp Ru and α-Ga.", "Our list of phases has no other structure of this formula, so none was compared."], "values": {"formation_energy_eV_per_atom": -0.524, "energy_above_hull_meV_per_atom": 64, "cohesive_energy_eV_per_atom": 4.79, "band_gap_eV": 0.0, "states_at_fermi_level_per_eV_per_atom": 0.42, "unenhanced_sommerfeld_coefficient_mJ_per_K2_per_mol_of_atoms": 0.99, "density_g_per_cm3": 8.42, "volume_Å3_per_atom": 16.13, "magnetic_order": "none", "dimensions_of_bonding": 3, "is_polar": false, "nearest_neighbours_Å": {"Ru–Ga": 2.53, "Zr–Ga": 2.81}, "neighbours": {"Zr": "8 Ga (4 at 2.81 and 4 at 2.92 Å), 5 Ru (4 at 3.11 and 1 at 3.49 Å) and 4 Zr at 3.78 Å", "Ru1": "8 Ga at 2.64 Å and 6 Zr at 3.49 Å", "Ru2": "8 Ga (4 at 2.53 and 4 at 2.68 Å) and 4 Zr at 3.11 Å", "Ga1": "4 Ru (1 at 2.64 and 3 at 2.68 Å), 6 Ga (3 at 2.77 and 3 at 3.05 Å) and 3 Zr at 2.92 Å", "Ga2": "3 Ru at 2.53 Å, 3 Ga at 2.77 Å and 3 Zr at 2.81 Å"}, "lowest_mixture_of_other_formulas": [{"formula": "RuGa2", "space_group": "Fddd", "share_of_atoms": 0.379, "formation_energy_eV_per_atom": -0.439, "structure_is_from": "the Materials Project"}, {"formula": "ZrRuGa", "space_group": "P-62m", "share_of_atoms": 0.345, "formation_energy_eV_per_atom": -0.709, "structure_is_by_analogy": true}, {"formula": "ZrGa2", "space_group": "Imma", "share_of_atoms": 0.276, "formation_energy_eV_per_atom": -0.642, "structure_is_from": "our own calculations"}], "energy_above_that_mixture_meV_per_atom": 64}, "structure": {"cell": {"a": 12.322}, "sites": [["Zr", "24e", 0.2833, 0, 0], ["Ru", "4a", 0, 0, 0], ["Ru", "24d", 0, 0.25, 0.25], ["Ga", "32f", 0.1238, 0.1238, 0.1238], ["Ga", "32f", 0.3445, 0.3445, 0.3445]], "relaxed_in": "r²SCAN", "before_relaxation": {"source": "a calculated one from the Materials Project", "space_group": "Fm-3m", "cell": {"a": 12.436}, "sites": [["Zr", "24e", 0.2913, 0, 0], ["Ru", "4a", 0, 0, 0], ["Ru", "24d", 0, 0.25, 0.25], ["Ga", "32f", 0.1218, 0.1218, 0.1218], ["Ga", "32f", 0.3431, 0.3431, 0.3431]]}}, "notes_on_the_results": {"notes": ["The ZrGa₂ in the mixture lies 26 meV per atom below a measured form, which is in space group Cmmm (COD 1522709).", "The relaxed crystal is itself among the listed phases, one from the Materials Project, and the Materials Project or the COD lists a sample in its space group.", "No lower state came from starting with parallel or opposed spins."]}, "run_times": {"relaxation_and_ground_state": ["The learned potential PET-MAD, first guess at the structure, which DFT may not use (29 atoms): 17 s on 4 vCPUs (AMD EPYC).", "r²SCAN single point, 5 runs (29 atoms): from 19 s (4×4×4 k-mesh, light settings) to 38 s (4×4×4 k-mesh, spin-polarised, light settings) on 4 vCPUs (AMD EPYC), summing to 2.6 min.", "r²SCAN single point, 6 runs: from 14 s (29 atoms, 6×6×6 k-mesh) to 2.5 min (58 atoms, 32 k-points, spin-polarised, light settings) on 16 vCPUs, summing to 6.0 min.", "r²SCAN relaxation (29 atoms, 5×5×5 k-mesh, 4 steps): 16 s on 16 vCPUs (AMD EPYC).", "r²SCAN single point with band energies (29 atoms, 5×5×5 k-mesh, bands at 32 k-points): 18 s on 16 vCPUs (AMD EPYC).", "Together these used 1.9 vCPU-hours."]}}